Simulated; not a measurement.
{"formula": "La3Cu2", "space_group": "I4/mmm", "property": "magnetic moments under pressure", "method": {"name": "r²SCAN, from cells of slightly less and more volume with the shape and atoms relaxed, at 0 K", "program": "dft", "known_error": "In our tests of r²SCAN on three strongly magnetic metals, the net moment's fall with pressure was within 12% of the measured one in two of them, but three times too small in YFe₂, and in 29 crystals whose d ln m/d ln V was 1 or more, another meta-GGA found no magnetic order in half, and typically differed by a factor of two in the rest."}, "caution": "The crystal's structure or ground state is in some doubt; see the notes after the results.", "values": {"log_moment_slope_with_log_volume": 1.84, "hydrostatic_bulk_modulus_GPa": 41.6}, "structure": {"cell": {"a": 3.689, "c": 19.823}, "sites": [["La", "2a", 0, 0, 0], ["La", "4e", 0, 0, 0.1787], ["Cu", "4e", 0, 0, 0.4077]], "relaxed_in": "r²SCAN", "starting_structure": "a calculated one from the Alexandria database"}, "ground_state": {"method": "r²SCAN", "program": "dft", "energy_above_hull_meV_per_atom": 45, "magnetic_order": "ferromagnetic"}, "notes_on_the_results": {"notes": ["With 2% less and more volume (steps of 0.02 in ln V), and the shape and atoms relaxed, in the same magnetic order, the pressure changes by +0.85 and −0.81 GPa, which is a bulk modulus of 41.6 GPa. Each 1% of volume changes a by 0.28% and c by 0.45%.", "The integral of the spin density's size, which is 0.22 μB per atom, changes by −4.45% when squeezed and by +2.91% when stretched, so d ln m/d ln V is 1.84. The net moment changes by −0.034 and +0.021 μB per formula unit.", "The remaining notes are on the crystal's structure and ground state.", "DFT often gives a metal weak moments that the real one lacks, so this one's may not be real."]}, "run_times": {"this_property": ["r²SCAN relaxation in a fixed cell, 5 runs (5 atoms, 675 k-points, spin-polarised): from 12 s (1 step) to 24 s (3 steps) on 16 vCPUs (AMD EPYC), summing to 89 s."]}}